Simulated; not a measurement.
{"formula": "Hf2NiRhCu2Al2", "space_group": "P-4m2", "property": "electric field gradients and quadrupole couplings", "method": {"name": "r²SCAN", "program": "dft", "known_error": "In our tests on 74 crystals, 83 quadrupole couplings of various elements lay typically 10% from the measured ones, and within 25% four times in five, though small ones can be far off."}, "notes": ["The gradients are for atoms at rest. Vzz is the tensor's principal value of largest size. A coupling is the size of eQVzz/h, for the isotope's tabulated quadrupole moment Q (Stone, IAEA, INDC(NDS)-0833, 2021). A site's number counts its element's sites in the structure's order.", "Spin–orbit coupling is left out, which can move the gradients at and beside Hf. In our tests it moved some heavy elements' by next to nothing, and Bi's in Bi₂Se₃ by over half."], "caution": "Some of these results are doubtful; see the notes after them.", "values": {"sites": {"Hf": {"Vzz_1e21_V_per_m2": -3.32, "asymmetry": 0.99, "isotope": "177Hf", "quadrupole_coupling_size_MHz": 270, "highest_NQR_line_MHz": 51.8}, "Ni": {"Vzz_1e21_V_per_m2": null}, "Rh": {"Vzz_1e21_V_per_m2": 0.78, "asymmetry": 0.0}, "Cu1": {"Vzz_1e21_V_per_m2": 0.46, "asymmetry": 0.0, "Vzz_axis": "along c", "isotope": "63Cu", "quadrupole_coupling_size_MHz": 2.44, "highest_NQR_line_MHz": 1.22}, "Cu2": {"Vzz_1e21_V_per_m2": 0.07, "asymmetry": 0.0, "Vzz_axis": "along c", "isotope": "63Cu", "quadrupole_coupling_size_MHz": 0.356, "highest_NQR_line_MHz": 0.178}, "Al": {"Vzz_1e21_V_per_m2": -0.16, "asymmetry": 0.33, "isotope": "27Al", "quadrupole_coupling_size_MHz": 0.567, "highest_NQR_line_MHz": 0.167}}}, "structure": {"cell": {"a": 4.355, "c": 6.187}, "sites": [["Hf", "2g", 0, 0.5, 0.2415], ["Ni", "1a", 0, 0, 0], ["Rh", "1c", 0.5, 0.5, 0.5], ["Cu", "1b", 0.5, 0.5, 0], ["Cu", "1d", 0, 0, 0.5], ["Al", "2g", 0, 0.5, 0.7521]], "relaxed_in": "r²SCAN", "starting_structure": "a calculated one from the Open Quantum Materials Database"}, "ground_state": {"method": "r²SCAN", "program": "dft", "energy_above_hull_meV_per_atom": 45, "magnetic_order": "none"}, "notes_on_the_results": {"notes": ["In 10²¹ V/m², Vzz comes out as −0.13 (asymmetry 0.00) at Ni. That isn't given as a value, since it changes much with the k-points.", "At Cu2, a coarser mesh of k-points changes the gradient by 14%.", "By Löwdin's projections, Cu1's d orbitals hold 9.66 electrons, and dxy + dx²−y² − (dxz + dyz)/2 − dz² is 0.00, with z along the axis of Vzz; Cu2's d orbitals hold 9.68 electrons, and dxy + dx²−y² − (dxz + dyz)/2 − dz² is 0.00, with z along the axis of Vzz. These counts move charge from anions to cations, so they compare only between sites with like neighbours, and to about 0.03 electron. A positive imbalance makes Vzz more positive, but uneven p orbitals, which aren't counted, often outweigh it.", "At Hf, Rh and Al, a coarser mesh of k-points may change the gradient by up to a quarter, or by 0.04 × 10²¹ V/m² where it is small.", "Where the asymmetry is near 1, Vzz's sign and axis say little."]}, "run_times": {"this_property": ["r²SCAN single point with electric field gradients (8 atoms, 3,380 k-points): 34 s on 16 vCPUs (AMD EPYC).", "r²SCAN single point with electric field gradients (8 atoms, 1,694 k-points): 76 s on 4 vCPUs (AMD EPYC).", "r²SCAN single point (8 atoms, 720 k-points): 40 s on 4 vCPUs (AMD EPYC).", "Together these used 17 vCPU-minutes."]}}